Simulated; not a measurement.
{"formula": "HoHTe", "space_group": "P-6m2", "property": "orbital make-up of the electronic states", "method": {"name": "r²SCAN, with Löwdin's projections of the states", "program": "our DFT code", "known_error": "In our tests on 61 crystals, our DFT code and VASP agreed within 0.05 eV on a centre and 1 point on a share nine times in ten, but another choice of orbitals often changes a share by 10 to 60% of itself, and typically moves a centre by 0.1 eV, or by 0.3 for an early metal's d and 0.7 for a metal's p."}, "notes": ["Our DFT code projects the states on free atoms' orbitals, made orthogonal by Löwdin's method, and our own script averages over energy, so counts and shares are approximate.", "A shell's centre is the mean energy of the middle 80% of its filled states, over all its element's atoms, and its marks are the means around their 10% and 90% points. Its count includes its share of the bonds, so a formally empty shell has one too.", "Energies are from the valence-band top, and states are counted down to −12 eV, or −17 for Ho 5d, Te 5s and Te 5p. A shell may have gaps between its marks, so its centre is a mean and needn't be a level. Weight in a distant band can pull a mark far out, and the centre too.", "The shares of the highest filled and the lowest empty state are means over any states that are degenerate with them. Those within 0.3 eV can differ, since a flatter band nearby can outweigh that state.", "The rest of the states lies in shells that aren't named, such as most elements' outer s, or in no orbital, as between the atoms. Most metals' empty p shells aren't projected on, so their neighbours' counts and shares take in part of that weight.", "The d shell of Ho is wide enough to take in part of the neighbours' states, so its weight in the filled states can be too high.", "These states are calculated without spin–orbit coupling, which would split Te 5p.", "The remaining notes are on the crystal's structure and ground state.", "Ho is calculated as trivalent, with its 4f electrons held in the core, so their moment and levels are left out. Its PAW file is pslibrary's, regenerated with an added f projector that was set by agreement with VASP.", "The gap in r²SCAN is typically 20 to 30% too narrow, by our tests.", "With spin–orbit coupling a gap in r²SCAN is usually too narrow, so it needn't be nearer the real one than the gap without.", "The ground state's values with spin–orbit coupling are our DFT code's without it, plus the changes that VASP finds in r²SCAN, since our DFT code can't add it with our PAW files that hold 4f electrons in the core."], "caution": "The crystal's structure or ground state is in some doubt; see the notes after the results.", "values": {"filled_shells": {"Ho 5d": {"electrons_per_atom": 2.1, "centre_eV": null, "lower_mark_eV": null, "upper_mark_eV": -1.2}, "H 1s": {"electrons_per_atom": 1.2, "centre_eV": -3.61, "lower_mark_eV": -5.2, "upper_mark_eV": -1.5}, "Te 5s": {"electrons_per_atom": 1.6, "centre_eV": -11.02, "lower_mark_eV": -11.6, "upper_mark_eV": -10.0}, "Te 5p": {"electrons_per_atom": 4.4, "centre_eV": -2.48, "lower_mark_eV": -4.7, "upper_mark_eV": -1.0}}, "shares_within_0.3_eV_of_the_valence_band_top_percent": {"Te 5p": 44, "H 1s": 37, "Ho 5d": 17, "the rest": 2}, "shares_within_0.3_eV_of_the_conduction_band_bottom_percent": {"Ho 5d": 87, "Te 5p": 3, "Te 5s": 2, "H 1s": 1, "the rest": 7}, "shares_of_the_highest_filled_state_percent": {"Te 5p": 44, "H 1s": 43, "Ho 5d": 10, "the rest": 2}, "shares_of_the_lowest_empty_state_percent": {"Ho 5d": 97, "the rest": 3}}, "structure": {"cell": {"a": 3.973, "c": 4.197}, "sites": [["Ho", "1a", 0, 0, 0], ["H", "1c", "1/3", "2/3", 0], ["Te", "1f", "2/3", "1/3", 0.5]], "relaxed_in": "r²SCAN", "starting_structure": "a calculated one from the Alexandria database"}, "ground_state": {"method": "r²SCAN", "program": "our DFT code", "energy_above_hull_meV_per_atom": 0, "magnetic_order_without_4f_moments": "none"}, "notes_on_the_results": {"notes": ["Part of Ho 5d lies far down, among the s bands, which pull its lower mark down to −8.1 eV, and can pull its centre too, which comes out at −2.90 eV, so neither is given as a value.", "The remaining notes are on the crystal's structure and ground state.", "The ground state's band edges weren't searched for again with spin–orbit coupling, so its gap with that may be too wide."]}, "run_times": {"this_property": ["Our DFT code, r²SCAN single point with density of states (3 atoms, 294 k-points, 3,328-point k-mesh for the density of states): 7 s on 4 vCPUs (AMD EPYC)."]}}